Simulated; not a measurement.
{"material": "monolayer SnO on Pt₃Sn(111)", "family": "contacts to monolayer semiconductors", "design": {"channel": "SnO", "contact": "Pt3Sn", "face": null}, "system": "monolayer SnO on Pt₃Sn(111)", "channel": "SnO", "contact": "Pt₃Sn", "contact_structure": "L1₂", "contact_face": "(111)", "method": "One unstrained sheet on a slab of the contact, relaxed in r²SCAN+rVV10 by our DFT code, with 0.1 eV of Gaussian smearing, from a structure that the learned potential PET-MAD had chosen and relaxed. The free sheet's HSE06 band edges, with spin–orbit shifts from r²SCAN in VASP, are placed by the electrostatic potential at the sheet's innermost atoms. The values are the cells' weighted mean.", "check_against_measurements": {"summary": "Against published spectra of 18 monolayers on clean conductors (such as those of Bruix et al.), hole barriers were 0.20 eV off (root mean square, and 0.64 at worst), and the change from one channel to another 0.13 eV off, while three monolayer transistors' electron barriers (Xing et al. and Liu et al.) were 0.16 to 0.63 eV under the calculated ones. The change from one contact to another is much less sure: in those spectra it was 0.23 eV off, no better than predicting no change (0.20), and in devices, mostly of thicker flakes that were calculated as one sheet, it was 0.34 eV off against 0.42, a gain that rests on one laboratory's series, with only 5 of 14 large calculated changes measured at half their size or more. One more measured contact gave no result, as its relaxation didn't settle. A later comparison, with one spectrum each of MoSSe, WSSe, PtTe₂, phosphorene, arsenene and PbI₂ (such as that of Sakano et al.), was worse: their hole barriers were 0.38 eV off (0.73 for phosphorene), and a change of channel 0.41 eV, against 0.73 for predicting none. Beyond those, only the dichalcogenides of Mo and W, PtSe₂, InSe and GaSe were compared. The other properties, the metallic compounds and most of the other contacts weren't.", "properties": {"electron barrier": {"bar": "missed, with an error of 0.23 eV in a change of contact in spectra, against 0.20 for predicting no change, though it met the bar in devices and, over all the spectra, for a change of channel", "least_change_taken_as_resolved": "0.45 eV"}, "hole barrier": {"bar": "missed, with an error of 0.23 eV in a change of contact in spectra, against 0.20 for predicting no change, though it met the bar in devices and, over all the spectra, for a change of channel", "least_change_taken_as_resolved": "0.45 eV"}}, "failed": {"a barrier's change between two contacts, against spectra": "an error in a change of 0.23 eV, against a bar of 0.40 and 0.20 for predicting no change, though it beat that against devices"}}, "limits": "This is an ideal, clean and static contact to an undoped sheet, unlike a metal that is evaporated straight onto one. The free sheet's edges are moved rigidly, which leaves out the contact's screening of the gap and the mixing of their states. Barriers read from transistors can be far lower. Only pure Fe, Co and Ni have spin, and no charge density wave is looked for, though a contact's free top layer can relax into one. The sheet can shift one thin slab's work function by up to about 0.3 eV.", "caution": "Some of these results are doubtful; see the notes after them.", "definitions": "The electron barrier is the sheet's conduction edge less the Fermi level, and the hole barrier the Fermi level less its valence edge. The spacing is between the two facing planes of atoms. The work of separation parts the two without letting either relax.", "free_sheet": {"structure": "litharge type", "lattice_A": [3.755, 3.755], "ionisation_energy_eV": 6.131, "electron_affinity_eV": 2.143}, "values": {"electron_barrier_eV": 1.52, "hole_barrier_eV": 2.469, "work_function_of_slab_underside_eV": 5.269, "vacuum_level_change_on_adding_sheet_eV": -1.565, "rigid_work_of_separation_J_per_m2": 1.923, "spacing_between_outer_planes_A": 2.408}, "cells": [{"contact_thickness": "4 planes", "contact_strains": [0.0414, -0.0276], "area_A2": 169.19, "weight": 0.5, "values": {"electron_barrier_eV": 1.543, "hole_barrier_eV": 2.445, "work_function_of_slab_underside_eV": 5.277, "vacuum_level_change_on_adding_sheet_eV": -1.55, "rigid_work_of_separation_J_per_m2": 1.94, "spacing_between_outer_planes_A": 2.407}, "largest_force_eV_per_A": 0.029, "structure_from_learned_potential": {"cell_A": [[-11.265, 0.0, 0.0], [-3.755, -15.019, 0.0], [0.0, 0.0, 26.036]], "symbols": ["Sn", "Sn", "O", "O", "Sn", "Sn", "O", "O", "Sn", "Sn", "O", "O", "Sn", "Sn", "O", "O", "Sn", "Sn", "O", "O", "Sn", "Sn", "O", "O", "Sn", "Sn", "O", "O", "Sn", "Sn", "O", "O", "Sn", "Sn", "O", "O", "Sn", "Sn", "O", "O", "Sn", "Sn", "O", "O", "Sn", "Sn", "O", "O", "Pt", "Pt", "Pt", "Pt", "Pt", "Pt", "Pt", "Pt", "Pt", "Pt", "Pt", "Pt", "Pt", "Pt", "Pt", "Pt", "Pt", "Pt", "Sn", "Sn", "Sn", "Sn", "Sn", "Sn", "Pt", "Pt", "Pt", "Pt", "Pt", "Pt", "Pt", "Pt", "Pt", "Pt", "Pt", "Pt", "Pt", "Pt", "Pt", "Pt", "Pt", "Pt", "Sn", "Sn", "Sn", "Sn", "Sn", "Sn", "Pt", "Pt", "Pt", "Pt", "Pt", "Pt", "Pt", "Pt", "Pt", "Pt", "Pt", "Pt", "Pt", "Pt", "Pt", "Pt", "Pt", "Pt", "Sn", "Sn", "Sn", "Sn", "Sn", "Sn", "Pt", "Pt", "Pt", "Pt", "Pt", "Pt", "Pt", "Pt", "Pt", "Pt", "Pt", "Pt", "Pt", "Pt", "Pt", "Pt", "Pt", "Pt", "Sn", "Sn", "Sn", "Sn", "Sn", "Sn"], "positions_A": [[-21.628, -20.536, 18.75], [-19.603, -18.665, 16.48], [-21.537, -18.766, 17.464], [-19.634, -20.597, 17.616], [-21.588, -17.046, 18.972], [-19.923, -14.998, 16.672], [-21.678, -15.01, 18.093], [-19.764, -16.821, 17.754], [-21.63, -13.006, 19.036], [-19.666, -11.437, 16.595], [-21.522, -11.299, 17.582], [-19.769, -13.223, 17.868], [-17.794, -20.66, 18.797], [-16.042, -18.565, 16.588], [-17.826, -18.627, 17.794], [-16.029, -20.623, 17.484], [-17.869, -16.729, 18.892], [-15.773, -14.963, 16.644], [-17.849, -14.983, 17.468], [-15.938, -16.756, 17.814], [-17.816, -13.244, 18.898], [-16.142, -11.294, 16.443], [-17.886, -11.356, 17.779], [-15.949, -13.137, 17.726], [-17.933, -9.315, 18.783], [-15.974, -7.483, 16.595], [-17.871, -7.388, 17.642], [-16.088, -9.396, 17.614], [-14.153, -20.576, 18.775], [-12.266, -18.596, 16.384], [-14.204, -18.706, 17.608], [-12.283, -20.56, 17.614], [-14.104, -16.968, 19.033], [-12.225, -14.999, 16.869], [-14.041, -14.962, 18.085], [-12.228, -17.021, 17.892], [-14.129, -12.916, 18.939], [-12.179, -11.412, 16.343], [-14.178, -11.212, 17.396], [-12.231, -12.956, 17.859], [-14.088, -9.482, 18.73], [-12.187, -7.583, 16.486], [-14.098, -7.583, 17.663], [-12.172, -9.449, 17.603], [-10.301, -9.425, 18.752], [-8.535, -7.374, 16.454], [-10.353, -7.484, 17.721], [-8.431, -9.371, 17.464], [0.006, -0.012, 14.203], [-3.227, -4.981, 14.213], [-6.125, -10.062, 14.227], [-5.566, 0.072, 14.219], [-8.735, -5.004, 14.15], [-11.807, -9.984, 14.151], [-1.483, -2.695, 14.208], [-4.73, -7.576, 14.115], [-7.98, -12.417, 14.246], [-7.127, -2.518, 14.143], [-10.329, -7.541, 14.437], [-13.549, -12.504, 14.167], [-9.891, -2.471, 14.175], [-1.832, -7.481, 14.086], [-5.068, -12.648, 14.188], [-4.28, -2.453, 14.168], [-7.489, -7.601, 14.108], [-10.75, -12.6, 14.197], [-6.546, -15.051, 13.935], [-5.971, -5.095, 13.937], [-9.05, -9.945, 13.918], [-12.175, -15.047, 13.958], [-11.513, -5.104, 13.916], [-3.327, -9.946, 13.933], [-8.553, -1.669, 11.754], [-11.682, -6.675, 11.754], [-3.546, -11.682, 11.754], [-2.92, -1.669, 11.754], [-6.05, -6.675, 11.754], [-9.179, -11.682, 11.754], [-10.117, -4.172, 11.754], [-13.246, -9.179, 11.754], [-5.111, -14.185, 11.754], [-4.485, -4.172, 11.754], [-7.614, -9.179, 11.754], [-10.743, -14.185, 11.754], [-7.301, -4.172, 11.754], [-10.43, -9.179, 11.754], [-13.559, -14.185, 11.754], [-1.669, -4.172, 11.754], [-4.798, -9.179, 11.754], [-7.927, -14.185, 11.754], [-11.369, -1.669, 11.866], [-3.233, -6.675, 11.866], [-6.362, -11.682, 11.866], [-5.737, -1.669, 11.866], [-8.866, -6.675, 11.866], [-11.995, -11.682, 11.866], [-5.841, -3.338, 9.482], [-8.97, -8.344, 9.482], [-12.099, -13.351, 9.482], [-11.473, -3.338, 9.482], [-3.338, -8.344, 9.482], [-6.467, -13.351, 9.482], [-7.405, -5.841, 9.482], [-10.534, -10.847, 9.482], [-9.909, -0.834, 9.482], [-1.773, -5.841, 9.482], [-4.902, -10.847, 9.482], [-4.276, -0.834, 9.482], [-4.589, -5.841, 9.482], [-7.718, -10.847, 9.482], [-7.092, -0.834, 9.482], [-10.222, -5.841, 9.482], [-13.351, -10.847, 9.482], [-1.46, -0.834, 9.482], [-8.657, -3.338, 9.42], [-11.786, -8.344, 9.42], [-3.651, -13.351, 9.42], [-3.025, -3.338, 9.42], [-6.154, -8.344, 9.42], [-9.283, -13.351, 9.42], [-3.129, -5.006, 7.22], [-6.258, -10.013, 7.22], [-5.632, 0.0, 7.22], [-8.761, -5.006, 7.22], [-11.89, -10.013, 7.22], [-11.265, 0.0, 7.22], [-4.694, -7.51, 7.22], [-7.823, -12.516, 7.22], [-7.197, -2.503, 7.22], [-10.326, -7.51, 7.22], [-13.455, -12.516, 7.22], [-1.564, -2.503, 7.22], [-13.142, -7.51, 7.22], [-5.006, -12.516, 7.22], [-4.381, -2.503, 7.22], [-7.51, -7.51, 7.22], [-10.639, -12.516, 7.22], [-10.013, -2.503, 7.22], [-5.945, -5.006, 7.0], [-9.074, -10.013, 7.0], [-8.448, 0.0, 7.0], [-11.578, -5.006, 7.0], [-3.442, -10.013, 7.0], [-2.816, 0.0, 7.0]]}, "structure_after_dft": {"cell_A": [[-11.265, 0.0, 0.0], [-3.755, -15.019, 0.0], [0.0, 0.0, 26.036]], "symbols": ["Sn", "Sn", "O", "O", "Sn", "Sn", "O", "O", "Sn", "Sn", "O", "O", "Sn", "Sn", "O", "O", "Sn", "Sn", "O", "O", "Sn", "Sn", "O", "O", "Sn", "Sn", "O", "O", "Sn", "Sn", "O", "O", "Sn", "Sn", "O", "O", "Sn", "Sn", "O", "O", "Sn", "Sn", "O", "O", "Sn", "Sn", "O", "O", "Pt", "Pt", "Pt", "Pt", "Pt", "Pt", "Pt", "Pt", "Pt", "Pt", "Pt", "Pt", "Pt", "Pt", "Pt", "Pt", "Pt", "Pt", "Sn", "Sn", "Sn", "Sn", "Sn", "Sn", "Pt", "Pt", "Pt", "Pt", "Pt", "Pt", "Pt", "Pt", "Pt", "Pt", "Pt", "Pt", "Pt", "Pt", "Pt", "Pt", "Pt", "Pt", "Sn", "Sn", "Sn", "Sn", "Sn", "Sn", "Pt", "Pt", "Pt", "Pt", "Pt", "Pt", "Pt", "Pt", "Pt", "Pt", "Pt", "Pt", "Pt", "Pt", "Pt", "Pt", "Pt", "Pt", "Sn", "Sn", "Sn", "Sn", "Sn", "Sn", "Pt", "Pt", "Pt", "Pt", "Pt", "Pt", "Pt", "Pt", "Pt", "Pt", "Pt", "Pt", "Pt", "Pt", "Pt", "Pt", "Pt", "Pt", "Sn", "Sn", "Sn", "Sn", "Sn", "Sn"], "positions_A": [[-21.642, -20.512, 18.772], [-19.546, -18.666, 16.478], [-21.463, -18.762, 17.509], [-19.61, -20.646, 17.704], [-21.574, -17.042, 18.978], [-19.928, -14.989, 16.674], [-21.721, -15.0, 18.088], [-19.743, -16.763, 17.788], [-21.659, -13.001, 19.034], [-19.672, -11.46, 16.607], [-21.501, -11.304, 17.601], [-19.788, -13.248, 17.911], [-17.74, -20.665, 18.792], [-16.026, -18.474, 16.591], [-17.784, -18.587, 17.838], [-16.014, -20.606, 17.423], [-17.85, -16.671, 18.891], [-15.777, -14.868, 16.615], [-17.854, -14.931, 17.42], [-15.935, -16.651, 17.809], [-17.829, -13.235, 18.922], [-16.197, -11.27, 16.429], [-17.912, -11.352, 17.819], [-15.946, -13.121, 17.796], [-17.997, -9.269, 18.769], [-15.986, -7.463, 16.622], [-17.938, -7.32, 17.628], [-16.136, -9.322, 17.678], [-14.183, -20.555, 18.77], [-12.285, -18.553, 16.381], [-14.272, -18.649, 17.69], [-12.321, -20.478, 17.623], [-14.121, -16.909, 19.063], [-12.236, -15.001, 16.899], [-13.99, -14.922, 18.112], [-12.232, -17.017, 17.931], [-14.118, -12.872, 18.934], [-12.175, -11.392, 16.308], [-14.242, -11.151, 17.368], [-12.247, -12.925, 17.807], [-14.098, -9.471, 18.735], [-12.172, -7.605, 16.463], [-14.063, -7.608, 17.657], [-12.152, -9.478, 17.615], [-10.281, -9.414, 18.731], [-8.563, -7.29, 16.414], [-10.336, -7.468, 17.707], [-8.444, -9.369, 17.384], [0.117, 0.029, 14.196], [-3.374, -4.954, 14.316], [-6.052, -10.05, 14.271], [-5.565, 0.153, 14.218], [-8.778, -5.038, 14.18], [-11.815, -9.894, 14.186], [-1.623, -2.711, 14.214], [-4.724, -7.561, 14.131], [-7.999, -12.356, 14.248], [-7.244, -2.582, 14.159], [-10.349, -7.504, 14.375], [-13.575, -12.427, 14.192], [-10.006, -2.548, 14.163], [-1.858, -7.406, 14.091], [-5.103, -12.706, 14.237], [-4.39, -2.41, 14.156], [-7.465, -7.619, 14.123], [-10.775, -12.544, 14.209], [-6.547, -15.067, 13.924], [-6.025, -5.081, 13.915], [-9.062, -9.925, 13.895], [-12.155, -15.048, 13.987], [-11.553, -5.062, 13.891], [-3.326, -9.918, 13.916], [-8.553, -1.669, 11.75], [-11.682, -6.675, 11.75], [-3.546, -11.682, 11.75], [-2.92, -1.669, 11.75], [-6.05, -6.675, 11.75], [-9.179, -11.682, 11.75], [-10.117, -4.172, 11.75], [-13.246, -9.179, 11.75], [-5.111, -14.185, 11.75], [-4.485, -4.172, 11.75], [-7.614, -9.179, 11.75], [-10.743, -14.185, 11.75], [-7.301, -4.172, 11.75], [-10.43, -9.179, 11.75], [-13.559, -14.185, 11.75], [-1.669, -4.172, 11.75], [-4.798, -9.179, 11.75], [-7.927, -14.185, 11.75], [-11.369, -1.669, 11.847], [-3.233, -6.675, 11.847], [-6.362, -11.682, 11.847], [-5.737, -1.669, 11.847], [-8.866, -6.675, 11.847], [-11.995, -11.682, 11.847], [-5.841, -3.338, 9.49], [-8.97, -8.344, 9.49], [-12.099, -13.351, 9.49], [-11.473, -3.338, 9.49], [-3.338, -8.344, 9.49], [-6.467, -13.351, 9.49], [-7.405, -5.841, 9.49], [-10.534, -10.847, 9.49], [-9.909, -0.834, 9.49], [-1.773, -5.841, 9.49], [-4.902, -10.847, 9.49], [-4.276, -0.834, 9.49], [-4.589, -5.841, 9.49], [-7.718, -10.847, 9.49], [-7.092, -0.834, 9.49], [-10.222, -5.841, 9.49], [-13.351, -10.847, 9.49], [-1.46, -0.834, 9.49], [-8.657, -3.338, 9.382], [-11.786, -8.344, 9.382], [-3.651, -13.351, 9.382], [-3.025, -3.338, 9.382], [-6.154, -8.344, 9.382], [-9.283, -13.351, 9.382], [-3.129, -5.006, 7.207], [-6.258, -10.013, 7.207], [-5.632, 0.0, 7.207], [-8.761, -5.006, 7.207], [-11.89, -10.013, 7.207], [-11.265, 0.0, 7.207], [-4.694, -7.51, 7.207], [-7.823, -12.516, 7.207], [-7.197, -2.503, 7.207], [-10.326, -7.51, 7.207], [-13.455, -12.516, 7.207], [-1.564, -2.503, 7.207], [-13.142, -7.51, 7.207], [-5.006, -12.516, 7.207], [-4.381, -2.503, 7.207], [-7.51, -7.51, 7.207], [-10.639, -12.516, 7.207], [-10.013, -2.503, 7.207], [-5.945, -5.006, 7.017], [-9.074, -10.013, 7.017], [-8.448, 0.0, 7.017], [-11.578, -5.006, 7.017], [-3.442, -10.013, 7.017], [-2.816, 0.0, 7.017]]}}, {"contact_thickness": "5 planes", "contact_strains": [0.0414, -0.0276], "area_A2": 169.19, "weight": 0.5, "values": {"electron_barrier_eV": 1.496, "hole_barrier_eV": 2.492, "work_function_of_slab_underside_eV": 5.261, "vacuum_level_change_on_adding_sheet_eV": -1.581, "rigid_work_of_separation_J_per_m2": 1.905, "spacing_between_outer_planes_A": 2.408}, "largest_force_eV_per_A": 0.025, "structure_from_learned_potential": {"cell_A": [[-11.265, 0.0, 0.0], [-3.755, -15.019, 0.0], [0.0, 0.0, 28.362]], "symbols": ["Sn", "Sn", "O", "O", "Sn", "Sn", "O", "O", "Sn", "Sn", "O", "O", "Sn", "Sn", "O", "O", "Sn", "Sn", "O", "O", "Sn", "Sn", "O", "O", "Sn", "Sn", "O", "O", "Sn", "Sn", "O", "O", "Sn", "Sn", "O", "O", "Sn", "Sn", "O", "O", "Sn", "Sn", "O", "O", "Sn", "Sn", "O", "O", "Pt", "Pt", "Pt", "Pt", "Pt", "Pt", "Pt", "Pt", "Pt", "Pt", "Pt", "Pt", "Pt", "Pt", "Pt", "Pt", "Pt", "Pt", "Sn", "Sn", "Sn", "Sn", "Sn", "Sn", "Pt", "Pt", "Pt", "Pt", "Pt", "Pt", "Pt", "Pt", "Pt", "Pt", "Pt", "Pt", "Pt", "Pt", "Pt", "Pt", "Pt", "Pt", "Sn", "Sn", "Sn", "Sn", "Sn", "Sn", "Pt", "Pt", "Pt", "Pt", "Pt", "Pt", "Pt", "Pt", "Pt", "Pt", "Pt", "Pt", "Pt", "Pt", "Pt", "Pt", "Pt", "Pt", "Sn", "Sn", "Sn", "Sn", "Sn", "Sn", "Pt", "Pt", "Pt", "Pt", "Pt", "Pt", "Pt", "Pt", "Pt", "Pt", "Pt", "Pt", "Pt", "Pt", "Pt", "Pt", "Pt", "Pt", "Sn", "Sn", "Sn", "Sn", "Sn", "Sn", "Pt", "Pt", "Pt", "Pt", "Pt", "Pt", "Pt", "Pt", "Pt", "Pt", "Pt", "Pt", "Pt", "Pt", "Pt", "Pt", "Pt", "Pt", "Sn", "Sn", "Sn", "Sn", "Sn", "Sn"], "positions_A": [[-12.188, -13.249, 21.221], [-10.507, -11.299, 18.774], [-12.254, -11.364, 20.101], [-10.313, -13.141, 20.063], [-12.297, -9.321, 21.109], [-10.339, -7.488, 18.92], [-12.232, -7.391, 19.973], [-10.456, -9.405, 19.937], [-12.235, -5.516, 21.072], [-10.209, -3.651, 18.801], [-12.145, -3.746, 19.784], [-10.242, -5.578, 19.936], [-8.49, -12.92, 21.27], [-6.542, -11.412, 18.675], [-8.541, -11.218, 19.727], [-6.591, -12.961, 20.186], [-8.456, -9.485, 21.06], [-6.552, -7.588, 18.81], [-8.468, -7.59, 19.991], [-6.538, -9.451, 19.936], [-8.405, -5.644, 21.122], [-6.649, -3.549, 18.911], [-8.431, -3.61, 20.117], [-6.641, -5.613, 19.812], [-8.475, -1.713, 21.216], [-6.381, 0.06, 18.97], [-8.46, 0.034, 19.791], [-6.545, -1.736, 20.133], [-4.728, -13.013, 21.362], [-2.769, -11.441, 18.918], [-4.621, -11.298, 19.914], [-2.876, -13.23, 20.184], [-4.664, -9.426, 21.081], [-2.899, -7.378, 18.783], [-4.715, -7.488, 20.044], [-2.793, -9.372, 19.792], [-4.763, -5.563, 21.101], [-2.878, -3.58, 18.709], [-4.817, -3.694, 19.938], [-2.89, -5.543, 19.94], [-4.718, -1.953, 21.36], [-2.835, 0.013, 19.199], [-4.647, 0.055, 20.414], [-2.842, -2.01, 20.223], [-0.933, -2.035, 21.299], [0.73, 0.011, 18.996], [-1.025, -0.001, 20.422], [0.894, -1.807, 20.083], [0.056, 0.075, 16.546], [-3.106, -5.007, 16.477], [-6.181, -9.98, 16.484], [-5.626, -0.015, 16.528], [-8.869, -4.975, 16.546], [-11.758, -10.067, 16.552], [-1.489, -2.518, 16.467], [-4.699, -7.542, 16.765], [-7.908, -12.502, 16.496], [-7.111, -2.693, 16.534], [-10.364, -7.577, 16.441], [-13.603, -12.425, 16.57], [-9.911, -2.441, 16.498], [-1.86, -7.602, 16.436], [-5.113, -12.589, 16.522], [-4.256, -2.469, 16.51], [-7.472, -7.473, 16.412], [-10.695, -12.647, 16.52], [-6.543, -15.044, 16.29], [-5.882, -5.104, 16.247], [-8.961, -9.946, 16.265], [-12.179, -15.048, 16.267], [-11.609, -5.099, 16.269], [-3.419, -9.947, 16.25], [-8.553, -1.669, 14.082], [-11.682, -6.675, 14.082], [-3.546, -11.682, 14.082], [-2.92, -1.669, 14.082], [-6.05, -6.675, 14.082], [-9.179, -11.682, 14.082], [-10.117, -4.172, 14.082], [-13.246, -9.179, 14.082], [-5.111, -14.185, 14.082], [-4.485, -4.172, 14.082], [-7.614, -9.179, 14.082], [-10.743, -14.185, 14.082], [-7.301, -4.172, 14.082], [-10.43, -9.179, 14.082], [-13.559, -14.185, 14.082], [-1.669, -4.172, 14.082], [-4.798, -9.179, 14.082], [-7.927, -14.185, 14.082], [-11.369, -1.669, 14.174], [-3.233, -6.675, 14.174], [-6.362, -11.682, 14.174], [-5.737, -1.669, 14.174], [-8.866, -6.675, 14.174], [-11.995, -11.682, 14.174], [-5.841, -3.338, 11.79], [-8.97, -8.344, 11.79], [-12.099, -13.351, 11.79], [-11.473, -3.338, 11.79], [-3.338, -8.344, 11.79], [-6.467, -13.351, 11.79], [-7.405, -5.841, 11.79], [-10.534, -10.847, 11.79], [-9.909, -0.834, 11.79], [-1.773, -5.841, 11.79], [-4.902, -10.847, 11.79], [-4.276, -0.834, 11.79], [-4.589, -5.841, 11.79], [-7.718, -10.847, 11.79], [-7.092, -0.834, 11.79], [-10.222, -5.841, 11.79], [-13.351, -10.847, 11.79], [-1.46, -0.834, 11.79], [-8.657, -3.338, 11.772], [-11.786, -8.344, 11.772], [-3.651, -13.351, 11.772], [-3.025, -3.338, 11.772], [-6.154, -8.344, 11.772], [-9.283, -13.351, 11.772], [-3.129, -5.006, 9.503], [-6.258, -10.013, 9.503], [-5.632, 0.0, 9.503], [-8.761, -5.006, 9.503], [-11.89, -10.013, 9.503], [-11.265, 0.0, 9.503], [-4.694, -7.51, 9.503], [-7.823, -12.516, 9.503], [-7.197, -2.503, 9.503], [-10.326, -7.51, 9.503], [-13.455, -12.516, 9.503], [-1.564, -2.503, 9.503], [-13.142, -7.51, 9.503], [-5.006, -12.516, 9.503], [-4.381, -2.503, 9.503], [-7.51, -7.51, 9.503], [-10.639, -12.516, 9.503], [-10.013, -2.503, 9.503], [-5.945, -5.006, 9.48], [-9.074, -10.013, 9.48], [-8.448, 0.0, 9.48], [-11.578, -5.006, 9.48], [-3.442, -10.013, 9.48], [-2.816, 0.0, 9.48], [-11.682, -6.675, 7.25], [-3.546, -11.682, 7.25], [-2.92, -1.669, 7.25], [-6.05, -6.675, 7.25], [-9.179, -11.682, 7.25], [-8.553, -1.669, 7.25], [-13.246, -9.179, 7.25], [-5.111, -14.185, 7.25], [-4.485, -4.172, 7.25], [-7.614, -9.179, 7.25], [-10.743, -14.185, 7.25], [-10.117, -4.172, 7.25], [-10.43, -9.179, 7.25], [-13.559, -14.185, 7.25], [-1.669, -4.172, 7.25], [-4.798, -9.179, 7.25], [-7.927, -14.185, 7.25], [-7.301, -4.172, 7.25], [-3.233, -6.675, 7.0], [-6.362, -11.682, 7.0], [-5.737, -1.669, 7.0], [-8.866, -6.675, 7.0], [-11.995, -11.682, 7.0], [-11.369, -1.669, 7.0]]}, "structure_after_dft": {"cell_A": [[-11.265, 0.0, 0.0], [-3.755, -15.019, 0.0], [0.0, 0.0, 28.362]], "symbols": ["Sn", "Sn", "O", "O", "Sn", "Sn", "O", "O", "Sn", "Sn", "O", "O", "Sn", "Sn", "O", "O", "Sn", "Sn", "O", "O", "Sn", "Sn", "O", "O", "Sn", "Sn", "O", "O", "Sn", "Sn", "O", "O", "Sn", "Sn", "O", "O", "Sn", "Sn", "O", "O", "Sn", "Sn", "O", "O", "Sn", "Sn", "O", "O", "Pt", "Pt", "Pt", "Pt", "Pt", "Pt", "Pt", "Pt", "Pt", "Pt", "Pt", "Pt", "Pt", "Pt", "Pt", "Pt", "Pt", "Pt", "Sn", "Sn", "Sn", "Sn", "Sn", "Sn", "Pt", "Pt", "Pt", "Pt", "Pt", "Pt", "Pt", "Pt", "Pt", "Pt", "Pt", "Pt", "Pt", "Pt", "Pt", "Pt", "Pt", "Pt", "Sn", "Sn", "Sn", "Sn", "Sn", "Sn", "Pt", "Pt", "Pt", "Pt", "Pt", "Pt", "Pt", "Pt", "Pt", "Pt", "Pt", "Pt", "Pt", "Pt", "Pt", "Pt", "Pt", "Pt", "Sn", "Sn", "Sn", "Sn", "Sn", "Sn", "Pt", "Pt", "Pt", "Pt", "Pt", "Pt", "Pt", "Pt", "Pt", "Pt", "Pt", "Pt", "Pt", "Pt", "Pt", "Pt", "Pt", "Pt", "Sn", "Sn", "Sn", "Sn", "Sn", "Sn", "Pt", "Pt", "Pt", "Pt", "Pt", "Pt", "Pt", "Pt", "Pt", "Pt", "Pt", "Pt", "Pt", "Pt", "Pt", "Pt", "Pt", "Pt", "Sn", "Sn", "Sn", "Sn", "Sn", "Sn"], "positions_A": [[-12.21, -13.239, 21.244], [-10.582, -11.274, 18.752], [-12.297, -11.357, 20.144], [-10.325, -13.125, 20.114], [-12.384, -9.277, 21.095], [-10.375, -7.471, 18.946], [-12.324, -7.326, 19.953], [-10.521, -9.324, 20.009], [-12.271, -5.5, 21.1], [-10.177, -3.646, 18.802], [-12.095, -3.746, 19.842], [-10.244, -5.638, 20.03], [-8.5, -12.874, 21.251], [-6.555, -11.391, 18.63], [-8.62, -11.148, 19.686], [-6.636, -12.935, 20.119], [-8.48, -9.473, 21.057], [-6.553, -7.602, 18.793], [-8.447, -7.615, 19.976], [-6.532, -9.476, 19.934], [-8.377, -5.652, 21.121], [-6.67, -3.459, 18.92], [-8.423, -3.57, 20.177], [-6.649, -5.593, 19.756], [-8.484, -1.649, 21.22], [-6.405, 0.144, 18.936], [-8.481, 0.089, 19.739], [-6.568, -1.634, 20.138], [-4.786, -13.007, 21.363], [-2.802, -11.474, 18.932], [-4.627, -11.31, 19.94], [-2.911, -13.255, 20.248], [-4.665, -9.413, 21.059], [-2.944, -7.297, 18.742], [-4.723, -7.465, 20.032], [-2.834, -9.365, 19.711], [-4.812, -5.534, 21.095], [-2.909, -3.539, 18.705], [-4.901, -3.633, 20.008], [-2.948, -5.463, 19.946], [-4.751, -1.897, 21.383], [-2.865, 0.012, 19.225], [-4.618, 0.09, 20.429], [-2.862, -1.999, 20.248], [-0.941, -2.025, 21.305], [0.703, 0.03, 18.994], [-1.098, 0.017, 20.414], [0.888, -1.739, 20.119], [0.04, 0.138, 16.529], [-3.153, -5.028, 16.494], [-6.173, -9.898, 16.501], [-5.531, 0.026, 16.511], [-9.013, -4.953, 16.628], [-11.663, -10.037, 16.591], [-1.598, -2.599, 16.481], [-4.717, -7.504, 16.697], [-7.961, -12.426, 16.51], [-7.24, -2.712, 16.524], [-10.356, -7.557, 16.451], [-13.643, -12.36, 16.561], [-10.007, -2.403, 16.484], [-1.836, -7.616, 16.451], [-5.156, -12.554, 16.548], [-4.356, -2.537, 16.481], [-7.484, -7.411, 16.417], [-10.749, -12.711, 16.56], [-6.533, -15.053, 16.33], [-5.925, -5.063, 16.224], [-8.951, -9.908, 16.25], [-12.197, -15.065, 16.254], [-11.661, -5.088, 16.247], [-3.419, -9.924, 16.23], [-8.553, -1.669, 14.07], [-11.682, -6.675, 14.07], [-3.546, -11.682, 14.07], [-2.92, -1.669, 14.07], [-6.05, -6.675, 14.07], [-9.179, -11.682, 14.07], [-10.117, -4.172, 14.07], [-13.246, -9.179, 14.07], [-5.111, -14.185, 14.07], [-4.485, -4.172, 14.07], [-7.614, -9.179, 14.07], [-10.743, -14.185, 14.07], [-7.301, -4.172, 14.07], [-10.43, -9.179, 14.07], [-13.559, -14.185, 14.07], [-1.669, -4.172, 14.07], [-4.798, -9.179, 14.07], [-7.927, -14.185, 14.07], [-11.369, -1.669, 14.178], [-3.233, -6.675, 14.178], [-6.362, -11.682, 14.178], [-5.737, -1.669, 14.178], [-8.866, -6.675, 14.178], [-11.995, -11.682, 14.178], [-5.841, -3.338, 11.8], [-8.97, -8.344, 11.8], [-12.099, -13.351, 11.8], [-11.473, -3.338, 11.8], [-3.338, -8.344, 11.8], [-6.467, -13.351, 11.8], [-7.405, -5.841, 11.8], [-10.534, -10.847, 11.8], [-9.909, -0.834, 11.8], [-1.773, -5.841, 11.8], [-4.902, -10.847, 11.8], [-4.276, -0.834, 11.8], [-4.589, -5.841, 11.8], [-7.718, -10.847, 11.8], [-7.092, -0.834, 11.8], [-10.222, -5.841, 11.8], [-13.351, -10.847, 11.8], [-1.46, -0.834, 11.8], [-8.657, -3.338, 11.74], [-11.786, -8.344, 11.74], [-3.651, -13.351, 11.74], [-3.025, -3.338, 11.74], [-6.154, -8.344, 11.74], [-9.283, -13.351, 11.74], [-3.129, -5.006, 9.514], [-6.258, -10.013, 9.514], [-5.632, 0.0, 9.514], [-8.761, -5.006, 9.514], [-11.89, -10.013, 9.514], [-11.265, 0.0, 9.514], [-4.694, -7.51, 9.514], [-7.823, -12.516, 9.514], [-7.197, -2.503, 9.514], [-10.326, -7.51, 9.514], [-13.455, -12.516, 9.514], [-1.564, -2.503, 9.514], [-13.142, -7.51, 9.514], [-5.006, -12.516, 9.514], [-4.381, -2.503, 9.514], [-7.51, -7.51, 9.514], [-10.639, -12.516, 9.514], [-10.013, -2.503, 9.514], [-5.945, -5.006, 9.45], [-9.074, -10.013, 9.45], [-8.448, 0.0, 9.45], [-11.578, -5.006, 9.45], [-3.442, -10.013, 9.45], [-2.816, 0.0, 9.45], [-11.682, -6.675, 7.247], [-3.546, -11.682, 7.247], [-2.92, -1.669, 7.247], [-6.05, -6.675, 7.247], [-9.179, -11.682, 7.247], [-8.553, -1.669, 7.247], [-13.246, -9.179, 7.247], [-5.111, -14.185, 7.247], [-4.485, -4.172, 7.247], [-7.614, -9.179, 7.247], [-10.743, -14.185, 7.247], [-10.117, -4.172, 7.247], [-10.43, -9.179, 7.247], [-13.559, -14.185, 7.247], [-1.669, -4.172, 7.247], [-4.798, -9.179, 7.247], [-7.927, -14.185, 7.247], [-7.301, -4.172, 7.247], [-3.233, -6.675, 6.997], [-6.362, -11.682, 6.997], [-5.737, -1.669, 6.997], [-8.866, -6.675, 6.997], [-11.995, -11.682, 6.997], [-11.369, -1.669, 6.997]]}}], "notes_on_the_results": {"notes": ["in the first cell, the atoms of the sheet's lowest plane lie from 2.18 to 2.77 Å over the contact's top plane, and the barriers are means over places that differ by up to 0.27 eV", "in the second cell, the atoms of the sheet's lowest plane lie from 2.17 to 2.77 Å over the contact's top plane, and the barriers are means over places that differ by up to 0.27 eV", "the sheet is chemically bound, by over 1 J/m², so mixed states may lie in its gap, and the barriers only say where the free sheet's edges would lie"]}, "run_times": ["starting structure from the learned potential PET-MAD, 2 runs (144 to 168 atoms): 99 to 114 s each on 16 vCPUs (AMD EPYC).", "r²SCAN+rVV10 relaxation in our DFT code, 2 runs (144 to 168 atoms): 1,282 to 2,958 s each on 60 vCPUs (AMD EPYC, Intel Xeon).", "r²SCAN+rVV10 single point in our DFT code, 2 runs (144 to 168 atoms): 267 to 381 s each on 60 vCPUs (AMD EPYC).", "r²SCAN+rVV10 single points on the whole and its two parts in our DFT code, 2 runs (144 to 168 atoms): 458 to 561 s each on 60 vCPUs (AMD EPYC)."]}